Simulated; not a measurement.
{"property": "how strain changes a point defect's energies", "host": "fcc Au", "formula": "Au", "defect": "Co on a site of Au", "symbol": "Co_Au", "method": "Plane-wave PAW DFT, in a supercell of 108 sites with 6×6×6 k-points, Methfessel–Paxton smearing of 0.2 eV and the defect's own symmetry, at 0 K and without vibrations, dispersion or spin–orbit coupling. It started on that site and was rattled and relaxed, and no other site was searched. PBEsol relaxed the atoms to 0.005 eV/Å without strain, and to 0.01 at each strain of the series. r²SCAN and RPBE each moved the atoms again, without strain. Each method has its own lattice and elastic constants, and its cutoff's middle is 390 eV in PBEsol, 570 eV in r²SCAN and 390 eV in RPBE. Each relaxed cell was searched for lower electronic states of that symmetry. A strained one starts from the unstrained structure and magnetic order, so another form may come lower under strain. Dipoles come from the stress less the perfect supercell's, averaged over the defect's own symmetry.", "known_error": "On about 4×4×4 k-points the main method (PBEsol, or RPBE in Fe, Co and Ni) missed 63 measured volumes of solutes and vacancies in elemental metals by just over 25% of their mean size on average, with every clear sign right, which narrowly fails a mark that was set beforehand. It was worst in iron and for both vacancies that were checked, whose contractions came out about twice the measured ones. No compound was checked. The series' departures from straight lines depend on the k-mesh, and are unsure.", "definitions": "Strain and stress are positive in tension. The conventional cell's a lies along x and its b in the plane of x and y, and tensors are listed as xx, yy, zz, yz, xz and xy. The elastic dipole is minus the formation energy's slope in the strain, with the atoms' chemical potentials fixed. The relaxation volume is that energy's slope in the pressure, where 1 Å³ is 6.24 meV/GPa. It's the crystal's change of volume at a fixed number of sites. An atom's listed neighbours are only its nearest, and may leave out bonds that are over about a tenth longer. Under biaxial strain the crystal is a film on the named plane with a free face, and under uniaxial stress a bar along the named direction with free sides, both by linear elasticity.", "notes": [], "host_crystal": {"space_group": "Fm-3m", "a_b_c_Å": {"PBEsol": [4.083, 4.083, 4.083], "r²SCAN": [4.124, 4.124, 4.124], "RPBE": [4.198, 4.198, 4.198]}, "volume_per_atom_Å3": {"PBEsol": 17.01, "r²SCAN": 17.54, "RPBE": 18.5}, "bulk_modulus_GPa": {"PBEsol": 175, "r²SCAN": 154, "RPBE": 121}, "elastic_constants_in_PBEsol_GPa": {"C11": 193, "C12": 166, "C44": 34}}, "structure_in_PBEsol": {"point_group_within_0.04_Å": "m-3m", "in_words": "One Co has 12 Au at 2.83 Å, and lies on a site of Au, which in the perfect crystal has 12 neighbours at a mean 2.89 Å. The largest moments, in μB, are 1.76 on Co.", "nearest_atoms_Å": ["Co 0.00 0.00 0.00", "Au 2.00 2.00 0.00", "Au 2.00 0.00 2.00", "Au 2.00 0.00 -2.00", "Au -2.00 2.00 0.00", "Au -2.00 -2.00 0.00", "Au 0.00 -2.00 -2.00", "Au -2.00 0.00 2.00", "Au 0.00 2.00 2.00", "Au 0.00 -2.00 2.00", "Au 2.00 -2.00 0.00", "Au -2.00 0.00 -2.00", "Au 0.00 2.00 -2.00"]}, "change_in_the_cell's_moment_μB": {"PBEsol": 1.6, "r²SCAN": 2.1, "RPBE": 2.0}, "guest's_moment_μB": {"PBEsol": 1.8, "r²SCAN": 2.1, "RPBE": 2.0}, "Bader_charges_and_volumes_in_PBEsol": "Co +0.53 e and 11.6 Å³", "elastic_dipole_eV": {"PBEsol": [-5.6, -5.6, -5.6, 0.0, 0.0, 0.0], "r²SCAN": [-4.1, -4.1, -4.1, 0.0, 0.0, 0.0], "RPBE": [-3.7, -3.7, -3.7, 0.0, 0.0, 0.0]}, "relaxation_volume_Å3": {"PBEsol": -5.1, "r²SCAN": -4.3, "RPBE": -4.9}, "slopes_of_the_formation_energy": {"meV_per_%_of_biaxial_strain": {"(1 1 1)": {"PBEsol": 35, "r²SCAN": 22, "RPBE": 21}}, "meV_per_%_of_strain_under_uniaxial_stress": {"[1 0 0]": {"PBEsol": 4, "r²SCAN": 3, "RPBE": 3}}}, "agreement_of_the_methods": "Each of the defect's volumes and slopes has 3 methods. Of the 2 that aren't close to zero, they agree on every sign, and their range is a median 28% of the largest size.", "series_in_PBEsol": {"hydrostatic_pressure": {"volume_change_%": [-1.5, 0.0, 1.5], "pressure_GPa": [2.75, 0.0, -2.5], "defect": {"change_in_formation_energy_meV": [-88, 0, 81], "mean_distance_from_Co_to_its_12_nearest_Au_Å": [2.814, 2.828, 2.843]}}, "biaxial_strain_on_(1 1 1)": {"strain_%": [-2.0, -1.0, 0.0, 1.0, 2.0], "stress_GPa": [-4.1, -1.83, 0.0, 1.45, 2.59], "volume_change_per_unit_strain": 0.62, "defect": {"change_in_formation_energy_meV": [-98, -43, 0, 29, 51], "mean_distance_from_Co_to_its_12_nearest_Au_Å": [2.817, 2.823, 2.828, 2.834, 2.839]}}, "uniaxial_stress_along_[1 0 0]": {"strain_%": [-1.0, 0.0, 1.0], "stress_GPa": [-0.35, 0.0, 0.42], "volume_change_per_unit_strain": 0.07, "defect": {"change_in_formation_energy_meV": [-5, 0, 3], "mean_distance_from_Co_to_its_12_nearest_Au_Å": [2.828, 2.828, 2.829]}}}, "run_times": ["PBEsol relaxation, in the DFT code (108 atoms): 93 s on 32 vCPUs (AMD EPYC).", "PBEsol relaxation and search for lower states of the perfect supercell, in the DFT code (108 atoms): 96 s on 32 vCPUs (Intel Xeon).", "PBEsol relaxation and search for lower states, in the DFT code (108 atoms): 505 s on 32 vCPUs (Intel Xeon).", "PBEsol relaxations and searches for lower states under strain of the perfect supercell, in the DFT code, 3 runs (108 atoms): 174 to 736 s each on 32 vCPUs (AMD EPYC).", "PBEsol relaxations and searches for lower states under strain, in the DFT code, 3 runs (108 atoms): 552 to 3,839 s each on 32 vCPUs (AMD EPYC, AMD EPYC 9755, Intel Xeon).", "r²SCAN relaxation and search for lower states of the perfect supercell, in the DFT code (108 atoms): 191 s on 32 vCPUs (Intel Xeon).", "r²SCAN relaxation and search for lower states, in the DFT code (108 atoms): 1,106 s on 32 vCPUs (Intel Xeon).", "RPBE relaxation and search for lower states of the perfect supercell, in the DFT code (108 atoms): 80 s on 32 vCPUs (AMD EPYC).", "RPBE relaxation and search for lower states, in the DFT code (108 atoms): 285 s on 32 vCPUs (AMD EPYC 9755)."]}